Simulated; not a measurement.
{"formula": "Ba2LaPaAs4", "space_group": "P2/m", "property": "spin–orbit splittings at the band edges", "method": {"name": "r²SCAN with spin–orbit coupling", "program": "dft", "known_error": "In our tests on 11 semiconductors with no atom heavier than tellurium, r²SCAN's split-off energies were typically 5% under the measured ones (in Carrier and Wei, arXiv:cond-mat/0403409), while its gaps are usually too narrow, and its spin splittings have had only one test against measurement (Sakano et al., arXiv:1205.3005)."}, "notes": ["The bands, and so the gap, were made self-consistent with spin–orbit coupling, with no atom moved.", "The crystal has an inversion, which with time reversal keeps every level twofold, so no band's spins are split.", "Coordinates of k are in the reciprocal axes of the conventional cell.", "The remaining notes are on the crystal's structure and ground state.", "Few compounds of Pa have been made, so a missing competing phase is likelier than usual."], "caution": "The crystal's structure or ground state is in some doubt; see the notes after the results.", "values": {"r²SCAN_gap_without_the_coupling_eV": 0.37, "r²SCAN_gap_with_the_coupling_eV": 0.34, "valence_top_at": "zone-boundary point k = (0.5, 0, −0.5)", "conduction_bottom_at": "Γ", "valence_spin_splitting_meV": 0, "valence_spin_splitting_coefficient_α_eV_Å": 0, "conduction_spin_splitting_meV": 0, "conduction_spin_splitting_coefficient_α_eV_Å": 0}, "structure": {"cell": {"a": 7.604, "b": 4.398, "c": 7.873, "beta": 108.74}, "sites": [["Ba", "1a", 0, 0, 0], ["Ba", "1e", 0.5, 0.5, 0], ["La", "1f", 0, 0.5, 0.5], ["Pa", "1g", 0.5, 0, 0.5], ["As", "2m", 0.2581, 0, 0.7115], ["As", "2n", 0.2804, 0.5, 0.2939]], "relaxed_in": "r²SCAN+rVV10", "starting_structure": "a calculated one from the Alexandria database"}, "ground_state": {"method": "r²SCAN+rVV10", "program": "dft", "energy_above_hull_meV_per_atom": 4, "magnetic_order": "none"}, "notes_on_the_results": {"notes": ["Without the coupling, neither edge is a threefold level that lies clear of the other bands, so no split-off energy is given.", "The remaining notes are on the crystal's structure and ground state.", "In r²SCAN+rVV10, a gap as narrow as this crystal's is often half the real one, or less."]}, "run_times": {"this_property": ["r²SCAN single point, 2 runs (8 atoms): 6 s (36 k-points) and 11 s (144 k-points) on 4 vCPUs (AMD EPYC).", "r²SCAN single point with band energies (8 atoms, 96 k-points, bands at 162 k-points): 19 s on 16 vCPUs (Intel Xeon).", "r²SCAN single point with band energies (8 atoms, 96 k-points, bands at 21 k-points): 10 s on 4 vCPUs (AMD EPYC).", "r²SCAN+SOC single point with band energies (8 atoms, 54 k-points, with a search for the band edges over many further k-points): 25 s on 16 vCPUs (Intel Xeon).", "Together these used 14 vCPU-minutes."]}}